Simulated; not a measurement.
{"material": "amorphous Lu₂Si₂O₇ on GaN", "family": "amorphous insulators on GaN and silicon carbide", "design": {"channel": "GaN", "host": "Si", "guest": "Lu", "share": 0.5, "nitrogen": 0}, "what": "one cell of amorphous Lu₂Si₂O₇", "formula": "Lu20O70Si20", "method": "Quenched from the melt with the learned potential PET-MAD, which also gave the vibrations, and relaxed with its cell in r²SCAN (our DFT code). The gap with vibrations is from one snapshot, so its difference from the gap at rest is noisy. A gap is at Γ. It passes over one filled level for every 20 anions, and up to as many empty ones that are spread over fewer than ten atoms. The optical permittivity is from r²SCAN in VASP.", "check_against_measurements": {"summary": "Barriers for holes were compared with 18 photoemission values from three groups, mostly of simple oxides on GaN. A change of insulator within one group's values was 0.63 eV off, against 1.03 eV for predicting no change, but among the metal oxides alone it was hardly better than predicting no change. Barriers for electrons failed the same check (1.6 eV off, no better than no change), and oxynitrides, the interface's own dipole and the other properties are unchecked.", "properties": {"barrier for holes": {"bar": "missed, with an error in a change of 0.63 eV, where 0.5 was allowed and predicting no change gives 1.03", "least_change_taken_as_resolved": "0.65 eV"}}, "failed": {"barrier for electrons": "an error in a change of 1.63 eV, against a bar of 0.50 and 1.60 for predicting no change"}}, "known_limit": "Against 12 measured cases on GaN and SiC, ten of this method's conduction edges were within about 0.8 eV, as often high as low. MgO's was about 3 eV too low, and that of an oxide of Al and Ti 1.5 eV too high. So a change in the barrier for electrons between insulators was no better than predicting none.", "caveats": ["By our own rule, a cell is partly crystallised if its cations' strongest Bragg peak is over half a perfect crystal's. Glassy ones have 0.15 to 0.4 of it, and some lie between.", "The hybrid's gaps of these glasses can miss those of real films by about 2 eV either way. Silica's is 9.9 eV against a measured 8.9 (Afanas'ev and Stesmans, 2000), and MgO's barriers on GaN are 2.3 eV for holes and 0.1 for electrons, against a measured 1.2 and 2.8 (Supardan and colleagues, 2019)."], "quench_ps": 14.4, "partly_crystallised": false, "density_g_cm3": 5.649, "optical_permittivity_zz": 2.83, "gap_ev": {"r2scan": 4.759, "hse06": 5.931, "dielectric_dependent_pbe0": 7.704, "dielectric_dependent_pbe0_with_vibrations": 7.746}, "cations": {"Lu": {"anions_around": 6.65, "median_bond_angstrom": 2.277}, "Si": {"anions_around": 4.05, "median_bond_angstrom": 1.63}}, "largest_force_left_ev_angstrom": 0.022, "structure_from_learned_potential": {"lattice_angstrom": [[11.5, 0.0, 0.0], [0.0, 11.5, 0.0], [0.0, 0.0, 11.5]], "sites_fractional": [["Lu", 0.8938, 0.5229, 0.3952], ["O", 0.0418, 0.5208, 0.5336], ["O", 0.5743, 0.2703, 0.2624], ["Lu", 0.6104, 0.2787, 0.4369], ["O", 0.1031, 0.1135, 0.1251], ["O", 0.723, 0.1076, 0.1399], ["O", 0.6872, 0.3511, 0.7921], ["Si", 0.6395, 0.0495, 0.5584], ["O", 0.6875, 0.9354, 0.4937], ["O", 0.6882, 0.6548, 0.1786], ["O", 0.3411, 0.86, 0.3643], ["O", 0.8668, 0.5287, 0.7339], ["O", 0.4906, 0.6294, 0.5178], ["O", 0.9959, 0.1524, 0.4139], ["Si", 0.8954, 0.256, 0.3959], ["Lu", 0.9765, 0.3825, 0.659], ["Si", 0.1596, 0.151, 0.0047], ["O", 0.6878, 0.4458, 0.098], ["Lu", 0.7721, 0.8624, 0.8635], ["Si", 0.4021, 0.9271, 0.2563], ["O", 0.7211, 0.4624, 0.3235], ["Lu", 0.7262, 0.1649, 0.7609], ["Lu", 0.0041, 0.0105, 0.7646], ["O", 0.3647, 0.0486, 0.7974], ["Si", 0.817, 0.7252, 0.1856], ["O", 0.8967, 0.3169, 0.8108], ["O", 0.3287, 0.4762, 0.3773], ["O", 0.0737, 0.2457, 0.9431], ["O", 0.306, 0.8478, 0.8957], ["Si", 0.1051, 0.5864, 0.8239], ["Si", 0.65, 0.5194, 0.2131], ["O", 0.1966, 0.3279, 0.5229], ["O", 0.3613, 0.4036, 0.1513], ["O", 0.0965, 0.6754, 0.709], ["Lu", 0.4405, 0.181, 0.9041], ["Lu", 0.2986, 0.4308, 0.7605], ["O", 0.7818, 0.7489, 0.7153], ["Si", 0.1871, 0.2138, 0.6126], ["O", 0.6498, 0.9422, 0.9942], ["O", 0.2651, 0.5697, 0.6196], ["O", 0.1096, 0.77, 0.0529], ["Si", 0.377, 0.5069, 0.239], ["Lu", 0.7852, 0.4523, 0.9057], ["O", 0.8736, 0.7278, 0.0545], ["O", 0.4813, 0.4613, 0.6855], ["Lu", 0.715, 0.9981, 0.3026], ["Lu", 0.286, 0.7225, 0.0554], ["Si", 0.5522, 0.6446, 0.8909], ["Si", 0.5329, 0.5878, 0.6392], ["O", 0.8236, 0.9756, 0.7184], ["Lu", 0.7602, 0.2916, 0.1841], ["O", 0.5834, 0.0304, 0.6851], ["O", 0.3135, 0.6312, 0.2229], ["Si", 0.2587, 0.966, 0.837], ["Si", 0.9925, 0.0084, 0.4352], ["Lu", 0.2097, 0.9092, 0.5265], ["O", 0.4989, 0.1066, 0.0699], ["Si", 0.9344, 0.2402, 0.9238], ["O", 0.876, 0.3442, 0.5047], ["O", 0.7757, 0.1909, 0.3547], ["O", 0.3907, 0.8522, 0.1347], ["O", 0.1557, 0.7197, 0.4884], ["O", 0.1111, 0.9688, 0.3726], ["O", 0.8929, 0.1112, 0.8849], ["O", 0.3408, 0.0544, 0.2491], ["O", 0.523, 0.2466, 0.7345], ["O", 0.7234, 0.1649, 0.573], ["O", 0.1084, 0.4541, 0.7768], ["O", 0.6605, 0.7252, 0.9256], ["O", 0.0074, 0.9595, 0.5692], ["O", 0.9583, 0.8516, 0.8877], ["O", 0.5455, 0.9285, 0.2587], ["Si", 0.1336, 0.6155, 0.5797], ["O", 0.5163, 0.5373, 0.2522], ["O", 0.6696, 0.5633, 0.6382], ["Si", 0.6331, 0.0768, 0.0364], ["Si", 0.3098, 0.3446, 0.4327], ["O", 0.5391, 0.1043, 0.4724], ["O", 0.8973, 0.6583, 0.2752], ["O", 0.2386, 0.6027, 0.8729], ["O", 0.4277, 0.3032, 0.4979], ["O", 0.4338, 0.3699, 0.8815], ["O", 0.4927, 0.6719, 0.7566], ["O", 0.1823, 0.92, 0.7249], ["O", 0.3486, 0.8118, 0.5867], ["O", 0.76, 0.8519, 0.2007], ["O", 0.6004, 0.5138, 0.8722], ["O", 0.8591, 0.3093, 0.021], ["Lu", 0.8365, 0.8566, 0.5648], ["Lu", 0.4245, 0.1355, 0.6276], ["O", 0.2781, 0.2624, 0.324], ["O", 0.0579, 0.1976, 0.6635], ["O", 0.1584, 0.0403, 0.9082], ["O", 0.0045, 0.6207, 0.9148], ["Lu", 0.3416, 0.6873, 0.434], ["O", 0.4609, 0.672, 0.9927], ["Lu", 0.4119, 0.2285, 0.1862], ["Lu", 0.3054, 0.7393, 0.7415], ["Si", 0.7962, 0.6219, 0.6563], ["Lu", 0.1716, 0.1183, 0.2872], ["O", 0.9266, 0.3423, 0.2894], ["O", 0.2907, 0.1972, 0.0166], ["O", 0.8452, 0.6581, 0.5279], ["O", 0.8786, 0.9476, 0.3888], ["Lu", 0.5761, 0.8058, 0.1019], ["O", 0.2455, 0.1007, 0.5488], ["O", 0.6385, 0.1573, 0.9214], ["Si", 0.5479, 0.3837, 0.7925], ["Si", 0.9943, 0.7502, 0.982], ["O", 0.2795, 0.2523, 0.7136]]}, "structure_after_r2scan": {"lattice_angstrom": [[11.71, 0.051, 0.014], [0.051, 11.484, -0.009], [0.014, -0.009, 11.325]], "sites_fractional": [["Lu", 0.8941, 0.5218, 0.3923], ["O", 0.0425, 0.5207, 0.5332], ["O", 0.5727, 0.2733, 0.2634], ["Lu", 0.6088, 0.2757, 0.4399], ["O", 0.1111, 0.1187, 0.1288], ["O", 0.7186, 0.1079, 0.1412], ["O", 0.6822, 0.3477, 0.7866], ["Si", 0.6371, 0.0433, 0.5632], ["O", 0.6868, 0.9288, 0.4982], ["O", 0.6909, 0.654, 0.1713], ["O", 0.338, 0.8636, 0.3655], ["O", 0.863, 0.5243, 0.7366], ["O", 0.4921, 0.6324, 0.5146], ["O", 0.9924, 0.1514, 0.4142], ["Si", 0.8933, 0.2553, 0.3975], ["Lu", 0.9794, 0.3824, 0.6609], ["Si", 0.1626, 0.1569, 0.005], ["O", 0.6859, 0.4435, 0.0953], ["Lu", 0.7787, 0.8561, 0.874], ["Si", 0.4021, 0.9296, 0.2579], ["O", 0.7222, 0.466, 0.3219], ["Lu", 0.7411, 0.1629, 0.7647], ["Lu", 0.0054, 0.0052, 0.7683], ["O", 0.3615, 0.0471, 0.7941], ["Si", 0.8143, 0.7276, 0.1832], ["O", 0.8918, 0.3091, 0.8088], ["O", 0.3361, 0.4776, 0.3772], ["O", 0.0738, 0.2514, 0.9462], ["O", 0.2999, 0.85, 0.8975], ["Si", 0.1077, 0.5864, 0.827], ["Si", 0.651, 0.521, 0.2106], ["O", 0.2001, 0.331, 0.5214], ["O", 0.368, 0.4079, 0.1468], ["O", 0.0976, 0.674, 0.7098], ["Lu", 0.4412, 0.1786, 0.8982], ["Lu", 0.2993, 0.4296, 0.7591], ["O", 0.7877, 0.7465, 0.7209], ["Si", 0.1882, 0.2153, 0.6106], ["O", 0.6492, 0.9409, 0.9961], ["O", 0.2641, 0.5686, 0.6173], ["O", 0.1097, 0.7708, 0.0611], ["Si", 0.3833, 0.51, 0.2372], ["Lu", 0.7771, 0.4471, 0.9041], ["O", 0.8727, 0.7414, 0.0502], ["O", 0.4819, 0.4631, 0.6801], ["Lu", 0.7099, 0.9988, 0.3076], ["Lu", 0.2859, 0.7258, 0.0563], ["Si", 0.5518, 0.6436, 0.8914], ["Si", 0.5343, 0.5898, 0.6373], ["O", 0.8238, 0.9732, 0.7258], ["Lu", 0.7585, 0.2911, 0.1847], ["O", 0.5737, 0.0252, 0.6863], ["O", 0.3183, 0.6343, 0.2245], ["Si", 0.2559, 0.9687, 0.8357], ["Si", 0.9893, 0.0071, 0.4335], ["Lu", 0.2057, 0.907, 0.5247], ["O", 0.4994, 0.1073, 0.0677], ["Si", 0.9373, 0.2399, 0.9267], ["O", 0.8759, 0.3437, 0.5084], ["O", 0.7744, 0.1923, 0.3573], ["O", 0.3909, 0.8551, 0.1345], ["O", 0.1548, 0.7186, 0.485], ["O", 0.1058, 0.9663, 0.3696], ["O", 0.9006, 0.1088, 0.8922], ["O", 0.3437, 0.0585, 0.2507], ["O", 0.5171, 0.2469, 0.7262], ["O", 0.7228, 0.1553, 0.5774], ["O", 0.1101, 0.4535, 0.7796], ["O", 0.6586, 0.723, 0.9261], ["O", 0.0048, 0.9577, 0.5697], ["O", 0.9677, 0.8524, 0.886], ["O", 0.5428, 0.9281, 0.2618], ["Si", 0.134, 0.6147, 0.5782], ["O", 0.5195, 0.5429, 0.2486], ["O", 0.669, 0.5676, 0.6396], ["Si", 0.6318, 0.0765, 0.0353], ["Si", 0.3115, 0.346, 0.4305], ["O", 0.545, 0.1003, 0.4685], ["O", 0.8953, 0.6578, 0.27], ["O", 0.239, 0.6029, 0.8759], ["O", 0.4256, 0.2973, 0.4945], ["O", 0.4344, 0.369, 0.8794], ["O", 0.4931, 0.6732, 0.7561], ["O", 0.1801, 0.9236, 0.7233], ["O", 0.3427, 0.8089, 0.5869], ["O", 0.7534, 0.8513, 0.2053], ["O", 0.5966, 0.5115, 0.8718], ["O", 0.8595, 0.3088, 0.0231], ["Lu", 0.8368, 0.8559, 0.5677], ["Lu", 0.4226, 0.1323, 0.6214], ["O", 0.277, 0.2683, 0.3181], ["O", 0.0611, 0.2014, 0.6616], ["O", 0.1583, 0.0454, 0.9079], ["O", 0.0092, 0.6226, 0.9195], ["Lu", 0.3411, 0.6866, 0.4337], ["O", 0.46, 0.6743, 0.9925], ["Lu", 0.4127, 0.2314, 0.184], ["Lu", 0.3093, 0.7371, 0.7447], ["Si", 0.7956, 0.62, 0.6584], ["Lu", 0.1763, 0.1184, 0.2942], ["O", 0.9225, 0.3417, 0.2891], ["O", 0.2924, 0.2005, 0.0121], ["O", 0.8445, 0.6547, 0.5284], ["O", 0.8749, 0.9499, 0.3893], ["Lu", 0.5738, 0.8058, 0.1038], ["O", 0.2432, 0.102, 0.5413], ["O", 0.6402, 0.1559, 0.9181], ["Si", 0.5451, 0.381, 0.7869], ["Si", 0.9991, 0.753, 0.9849], ["O", 0.2794, 0.251, 0.7129]]}, "run_times": ["r²SCAN and HSE06 on the channel's crystal in our DFT code (4 atoms): 11 s on 16 vCPUs (Intel Xeon).", "melt, quench and vibrations of the glass with PET-MAD, 6 runs (110 atoms): 1,744 to 3,877 s each on 4 vCPUs (AMD EPYC).", "r²SCAN relaxation of the glass in our DFT code, 6 runs (110 atoms): 116 to 485 s each on 16 vCPUs (AMD EPYC, Intel Xeon).", "levels of the glass in our DFT code, once with HSE06 and twice with dielectric-dependent PBE0, 6 runs (110 atoms): 393 to 853 s each on 16 vCPUs (AMD EPYC, Intel Xeon).", "melt and quench of the insulator on the channel with PET-MAD, 10 runs (287 atoms): 1,226 to 1,706 s each on 16 vCPUs (AMD EPYC).", "r²SCAN relaxation of the stack in our DFT code, 10 runs (377 atoms): 458 to 959 s each on 16 vCPUs (Intel Xeon)."]}